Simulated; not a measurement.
{"formula": "SrPdGa2", "space_group": "R-3m", "property": "orbital make-up of the electronic states", "method": {"name": "r²SCAN, with Löwdin's projections of the states", "program": "our DFT code", "known_error": "In our tests on 61 crystals, our DFT code and VASP agreed within 0.05 eV on a centre and 1 point on a share nine times in ten, but another choice of orbitals often changes a share by 10 to 60% of itself, and typically moves a centre by 0.1 eV, or by 0.3 for an early metal's d and 0.7 for a metal's p."}, "notes": ["Our DFT code projects the states on free atoms' orbitals, made orthogonal by Löwdin's method, and our own script averages over energy, so counts and shares are approximate.", "A shell's centre is the mean energy of the middle 80% of its filled states, over all its element's atoms, and its marks are the means around their 10% and 90% points. Its count includes its share of the bonds, so a formally empty shell has one too.", "Energies are from the Fermi level, and states are counted down to −12 eV, or −17 for Ga 4s and Ga 4p. A shell may have gaps between its marks, so its centre is a mean and needn't be a level. Weight in a distant band can pull a mark far out, and the centre too.", "Densities of states are of both spins, and are converged to about 5%, except beside narrow peaks and in dips. Those at the Fermi level are averaged over about 0.1 eV, so beside a steep edge they take in its tail.", "The rest of the states lies in shells that aren't named, such as most elements' outer s, or in no orbital, as between the atoms. Most metals' empty p shells aren't projected on, so their neighbours' counts and shares take in part of that weight.", "The empty d shell of Sr is projected on for the shares, and not for the counts.", "The d shell of Sr is wide enough to take in part of the neighbours' states, so its weight at the Fermi level can be too high."], "caution": "The crystal's structure or ground state is in some doubt; see the notes after the results.", "structure": {"cell": {"a": 4.315, "c": 16.819}, "sites": [["Sr", "3a", 0, 0, 0], ["Pd", "3b", 0, 0, 0.5], ["Ga", "6c", 0, 0, 0.2033]], "relaxed_in": "r²SCAN", "starting_structure": "a calculated one from the Alexandria database"}, "values": {"filled_shells": {"Pd 4d": {"electrons_per_atom": 9.3, "centre_eV": -3.37, "lower_mark_eV": -5.0, "upper_mark_eV": -2.2}, "Ga 4s": {"electrons_per_atom": 1.2, "centre_eV": -6.29, "lower_mark_eV": -8.9, "upper_mark_eV": -1.7}, "Ga 4p": {"electrons_per_atom": 2.4, "centre_eV": -2.55, "lower_mark_eV": -6.7, "upper_mark_eV": -0.3}}, "states_at_the_fermi_level_per_eV_per_atom": 0.54, "mean_states_per_eV_per_atom_in_ranges_from_the_fermi_level": {"−1.5 to 0 eV": 0.48, "−0.3 to 0 eV": 0.62, "0 to 0.3 eV": 0.48, "0 to 1.5 eV": 0.41}, "shares_at_the_fermi_level_percent": {"Ga 4p": 51, "Sr 4d": 25, "Pd 4d": 14, "Ga 4s": 5, "the rest": 5}, "states_at_the_fermi_level_per_eV_per_atom_of_its_element": {"Sr 4d": 0.54, "Pd 4d": 0.31, "Ga 4s": 0.051, "Ga 4p": 0.56}}, "ground_state": {"method": "r²SCAN", "program": "our DFT code", "energy_above_hull_meV_per_atom": 83, "magnetic_order": "ferromagnetic"}, "notes_on_the_results": {"notes": ["Within 1.5 eV of the Fermi level the density of states, per eV and atom and averaged over about 0.1 eV, is highest (0.63) at −0.15 eV. It stays above half of that from −1.33 to +1.08 eV. Within 1.5 eV of the Fermi level it is lowest (0.29) at +1.45 eV.", "The remaining notes are on the crystal's structure and ground state.", "Another structure of this formula, one built by analogy with a form of SrPdIn₂, in space group Cmcm, lies 42 meV per atom below the crystal.", "DFT often gives a metal weak moments that the real one lacks, so this one's may not be real."]}, "run_times": {"this_property": ["Our DFT code, r²SCAN single point with density of states, 4 runs (4 atoms, 18×18×18 k-mesh for the density of states, spin-polarised): from 37 s (10×10×10 k-mesh) to 60 s (15×15×15 k-mesh) on 16 vCPUs (Intel Xeon), summing to 3.2 min.", "Of these, the runs added for the analysis of the shells (methods run: r²SCAN) used 26 vCPU-minutes.", "Of these, the runs added for the analysis of the Fermi level (methods run: r²SCAN) used 26 vCPU-minutes.", "A calculation may also rest on runs that weren't added for it."]}}